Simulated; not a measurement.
{"formula": "CaZn2Al2", "space_group": "I4/mmm", "property": "phonon-limited electrical resistivity", "method": {"name": "Harmonic phonons and their coupling to the electrons by linear response in r²SCAN, without spin–orbit coupling, and then the Boltzmann equation, whose result our own script scales to the converged plasma energy", "program": "dft", "known_error": "In our tests it gave 0.35 to 1.6 times the measured resistivities of 37 compounds, and typically 0.85 times."}, "notes": ["The mesh of phonons stands for a supercell 12 Å wide. The electrons' smearing of 0.4 eV, with which the phonons were calculated, can hide a weak charge-density wave. For the sums over the Fermi surface, the phonons and their coupling were interpolated onto a much denser mesh.", "The resistivity that is given without an axis is the inverse of the conductivity's mean over directions, the mean free path is a mean too, and the plasma energy a root mean square.", "In our tests on 20 superconductors, λ in r²SCAN was typically 1.5 times the value inferred from experiment."], "caution": "Some of these results are doubtful; see the notes after them.", "structure": {"cell": {"a": 4.11, "c": 11.241}, "sites": [["Ca", "2a", 0, 0, 0], ["Zn", "4e", 0, 0, 0.3908], ["Al", "4d", 0, 0.5, 0.25]], "relaxed_in": "r²SCAN", "starting_structure": "a calculated one from the Materials Project"}, "values": {"resistivity_300K_microohm_cm": 8.6, "resistivity_by_axis_300K_microohm_cm": {"a": 7.9, "c": 10}, "resistivity_rise_300K_percent_per_K": 0.38, "resistivity_77K_microohm_cm": 1.1, "resistivity_of_8nm_wire_along_best_of_three_axes_300K_microohm_cm": 21, "current_weighted_mean_free_path_300K_nm": 15, "drude_lifetime_300K_fs": 14, "electronic_thermal_conductivity_by_wiedemann_franz_300K_W_per_m_K": 85, "plasma_energy_eV": 6.4, "plasma_energy_by_axis_eV": {"a": 6.5, "c": 6.0}, "root_mean_square_fermi_speed_1e6_m_per_s": 0.94, "states_of_both_spins_at_fermi_level_per_eV_per_atom": 0.33, "electron_phonon_coupling_lambda": 0.32, "transport_electron_phonon_coupling": 0.31, "phonon_energy_below_which_half_of_the_transport_coupling_lies_meV": 21, "phonon_energy_below_which_half_of_the_resistivity_at_77K_lies_meV": 14}, "ground_state": {"method": "r²SCAN", "program": "dft", "energy_above_hull_meV_per_atom": 0, "magnetic_order": "none"}, "notes_on_the_results": {"notes": ["In μΩ cm, the resistivity is 1207 times the transport coupling, λ_tr, over the square of the plasma energy in eV, times 0.93 for how fully 300 K excites the phonons, and times 0.99 for the rest: the current favours the states that scatter least, and the bands change within kT of the Fermi level. The rise with temperature and the value at 77 K are by Ziman's formula, which at 77 K lay 10 to 80% above the full Boltzmann equation in our tests.", "The wire is a square one along c, the best of three directions at right angles, whose walls scatter every electron diffusely. Wires in other directions may differ: in our two tests on cubic metals, they gave up to 7% more in NiAl, and about twice as much in ReO₃.", "The mean free path isn't scaled to the converged plasma energy, and its convergence with the mesh for the Fermi surface wasn't checked. With an eighth of the points on the mesh for the Fermi surface, the resistivity comes out within 1%, and the wire's differs by under 1%. The full mesh's density of states is within 3% of the converged one. The phonons' own mesh wasn't refined. At q = (0.5, 0, 0.5) in the reciprocal axes of the cell that is given, where a distortion would double the primitive cell, the phonons are merely interpolated, so an instability there could be missed."]}, "run_times": {"this_property": ["r²SCAN single point, 2 runs (5 atoms): 4 s (100 k-points) and 8 s (864 k-points) on 4 vCPUs (AMD EPYC).", "r²SCAN relaxation (5 atoms, 400 k-points, 2 steps): 9 s on 4 vCPUs (AMD EPYC).", "r²SCAN DFPT electron–phonon coupling with its ground state, Boltzmann resistivity and Eliashberg equations (5 atoms, 432 k-points, 16-point q-mesh, 16,000-point fine k- and q-mesh): 58 min on 16 vCPUs (AMD EPYC).", "Together these used 15 vCPU-hours."]}}